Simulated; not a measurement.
{"series": "Ru(0001) under sheets of methylated silica", "what_changes": "the groups that face the metal", "about": "These values are gathered from the members' own records, and the series may have further members that aren't given here. A pair of members is compared in the methods that have both. The methods disagree on it if two put it in opposite orders, each by more than any stated margin, and it's otherwise too close to tell if one is within that margin. Signs are counted likewise. A percentage is null where the mean size is within the margin. Agreement between methods doesn't show that they're right.", "quantities": [{"quantity": "the energy gained when the hydroxylated sheet binds to the metal and releases H2, in J/m²", "methods_and_checks": ["One (111) layer of cristobalite, Si8O12 in a cell, with four methyl groups on its far side, stands for a low-k film. It takes the lattice of a slab of four metal layers, of which two are held. A real film is amorphous, porous and thicker, and a deposited metal can react with it. Plane-wave PAW calculations in the DFT code, at 0 K and with no zero-point energy, in a cell 30 Å high with a dipole correction, and a smooth cutoff centred on 570 eV. The structures were relaxed in r²SCAN+rVV10, with 3×3 k-points and 0.25 eV of Gaussian smearing. The values are single points on those, at that lattice. The functionals have 4×4 or 5×5 k-points and 0.2 eV of Gaussian smearing, extrapolated to none, and a search for lower electronic states. The RPA is on PBEsol's orbitals, without spin, on 3×3 k-points with 0.1 eV of Fermi–Dirac smearing and a screening cutoff of 200 eV. H2 has a box of its own, about 11 Å wide, and in the RPA only Γ, with fixed occupations. This sort has had no lab check, as a brief search found no measured work of adhesion on a low-k film. The nearest value that we have, compared after ours were known, is 0.8 J/m² for solid Cu on SiO2 at 500 °C (Furuya 1995, doi:10.1063/1.360604, from its abstract). For Cu under the hydroxylated sheet the RPA is 82% below that, and r²SCAN+rVV10 63%, though that silica's surface groups are unknown to us."], "members": [{"member": "Ru(0001) under a silica sheet that faces it with 2 metal-bound oxygens and 2 hydroxyl groups", "note": "In RPBE+D4 the DFT code warned of dispersion_reference_change. In RPA the DFT code warned of large_rpa_mesh_correction.", "r²SCAN+rVV10": 0.581, "r²SCAN": 0.281, "rev-vdW-DF2": 0.422, "RPBE+D4": 0.606, "RPA": 0.338}, {"member": "Ru(0001) under a silica sheet that faces it with 4 metal-bound oxygens", "note": "In RPBE+D4 the DFT code warned of dispersion_reference_change. In RPA the DFT code warned of large_rpa_mesh_correction.", "r²SCAN+rVV10": 0.621, "r²SCAN": 0.328, "rev-vdW-DF2": 0.465, "RPBE+D4": 0.62, "RPA": 0.384}], "agreement": {"margin": 0.01, "all methods": {"on_each_member's_sign": {"agree": 2, "disagree": 0}, "on_each_pair's_order": {"agree": 1, "disagree": 0}}, "r²SCAN against r²SCAN+rVV10": {"on_each_member's_sign": {"agree": 2, "disagree": 0}, "on_each_pair's_order": {"agree": 1, "disagree": 0}, "mean_difference": -0.296, "mean_absolute_difference_as_percent_of_the_mean_size": 49.3, "mean_absolute_difference_in_changes_between_members_as_percent_of_their_mean_size": 17.5}, "rev-vdW-DF2 against r²SCAN+rVV10": {"on_each_member's_sign": {"agree": 2, "disagree": 0}, "on_each_pair's_order": {"agree": 1, "disagree": 0}, "mean_difference": -0.157, "mean_absolute_difference_as_percent_of_the_mean_size": 26.2, "mean_absolute_difference_in_changes_between_members_as_percent_of_their_mean_size": 7.5}, "RPBE+D4 against r²SCAN+rVV10": {"on_each_member's_sign": {"agree": 2, "disagree": 0}, "on_each_pair's_order": {"agree": 1, "disagree": 0}, "mean_difference": 0.012, "mean_absolute_difference_as_percent_of_the_mean_size": 2.2, "mean_absolute_difference_in_changes_between_members_as_percent_of_their_mean_size": 65.0}, "RPA against r²SCAN+rVV10": {"on_each_member's_sign": {"agree": 2, "disagree": 0}, "on_each_pair's_order": {"agree": 1, "disagree": 0}, "mean_difference": -0.24, "mean_absolute_difference_as_percent_of_the_mean_size": 39.9, "mean_absolute_difference_in_changes_between_members_as_percent_of_their_mean_size": 15.0}}}, {"quantity": "the work of adhesion, in J/m²", "methods_and_checks": ["One (111) layer of cristobalite, Si8O12 in a cell, with four methyl groups on its far side, stands for a low-k film. It takes the lattice of a slab of four metal layers, of which two are held. A real film is amorphous, porous and thicker, and a deposited metal can react with it. Plane-wave PAW calculations in the DFT code, at 0 K and with no zero-point energy, in a cell 30 Å high with a dipole correction, and a smooth cutoff centred on 570 eV. The structures were relaxed in r²SCAN+rVV10, with 3×3 k-points and 0.25 eV of Gaussian smearing. The values are single points on those, at that lattice. The functionals have 4×4 or 5×5 k-points and 0.2 eV of Gaussian smearing, extrapolated to none, and a search for lower electronic states. The RPA is on PBEsol's orbitals, without spin, on 3×3 k-points with 0.1 eV of Fermi–Dirac smearing and a screening cutoff of 200 eV. This sort has had no lab check, as a brief search found no measured work of adhesion on a low-k film. The nearest value that we have, compared after ours were known, is 0.8 J/m² for solid Cu on SiO2 at 500 °C (Furuya 1995, doi:10.1063/1.360604, from its abstract). For Cu under the hydroxylated sheet the RPA is 82% below that, and r²SCAN+rVV10 63%, though that silica's surface groups are unknown to us."], "members": [{"member": "Ru(0001) under a silica sheet that faces it with 2 methyl groups and 2 hydroxyl groups", "note": "In RPBE+D4 the DFT code warned of dispersion_reference_change. In RPA the DFT code warned of large_rpa_mesh_correction.", "r²SCAN+rVV10": 0.321, "r²SCAN": 0.094, "rev-vdW-DF2": 0.226, "RPBE+D4": 0.304, "RPA": 0.168}, {"member": "Ru(0001) under a silica sheet that faces it with 4 hydroxyl groups", "note": "In RPBE+D4 the DFT code warned of dispersion_reference_change. In RPA the DFT code warned of large_rpa_mesh_correction.", "r²SCAN+rVV10": 0.39, "r²SCAN": 0.143, "rev-vdW-DF2": 0.274, "RPBE+D4": 0.374, "RPA": 0.215}, {"member": "Ru(0001) under a silica sheet that faces it with 4 methyl groups", "note": "In RPA the DFT code warned of large_rpa_mesh_correction.", "r²SCAN+rVV10": 0.221, "r²SCAN": 0.043, "rev-vdW-DF2": 0.152, "RPBE+D4": 0.204, "RPA": 0.116}], "agreement": {"margin": 0.01, "all methods": {"on_each_member's_sign": {"agree": 3, "disagree": 0}, "on_each_pair's_order": {"agree": 3, "disagree": 0}}, "r²SCAN against r²SCAN+rVV10": {"on_each_member's_sign": {"agree": 3, "disagree": 0}, "on_each_pair's_order": {"agree": 3, "disagree": 0}, "mean_difference": -0.217, "mean_absolute_difference_as_percent_of_the_mean_size": 70.0, "mean_absolute_difference_in_changes_between_members_as_percent_of_their_mean_size": 40.8}, "rev-vdW-DF2 against r²SCAN+rVV10": {"on_each_member's_sign": {"agree": 3, "disagree": 0}, "on_each_pair's_order": {"agree": 3, "disagree": 0}, "mean_difference": -0.0933, "mean_absolute_difference_as_percent_of_the_mean_size": 30.0, "mean_absolute_difference_in_changes_between_members_as_percent_of_their_mean_size": 27.8}, "RPBE+D4 against r²SCAN+rVV10": {"on_each_member's_sign": {"agree": 3, "disagree": 0}, "on_each_pair's_order": {"agree": 3, "disagree": 0}, "mean_difference": -0.0167, "mean_absolute_difference_as_percent_of_the_mean_size": 5.4, "mean_absolute_difference_in_changes_between_members_as_percent_of_their_mean_size": 0.6}, "RPA against r²SCAN+rVV10": {"on_each_member's_sign": {"agree": 3, "disagree": 0}, "on_each_pair's_order": {"agree": 3, "disagree": 0}, "mean_difference": -0.144, "mean_absolute_difference_as_percent_of_the_mean_size": 46.5, "mean_absolute_difference_in_changes_between_members_as_percent_of_their_mean_size": 41.4}}}]}